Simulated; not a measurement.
{"material": "amorphous SiO₂/largely crystalline HfO₂ with an oxide layer of Tm", "family": "dipole layers between amorphous silica and largely crystalline hafnia", "design": {"dopant": "Tm", "codopant": null, "share": 50}, "added_cations_1e14_per_cm2": {"Tm": 7.26}, "method": "Learned potentials made this structure. NEP89 quenched the two films, and PET-MAD relaxed them, and then, with every mass set to 25 u, melted the middle of the stack at 5000 K, held it at 3200 K for 4.5 ps, cooled it to 1400 K in 9 ps and then to 100 K, and relaxed it. r²SCAN in our DFT code at 500 eV (PAW, Γ point, dipole correction) then relaxed it for up to 12 steps, towards 0.12 eV/Å. Atoms tagged 0 stayed where the potentials put them, and those tagged 2 moved as one body. The undoped stacks' and crystalline oxides' values were calculated beforehand in our DFT code, with the same PAW files. A threshold shift is the vacuum step of a blank, which is the same stack with a layer of HfO₂, less this stack's. The learned potential is poor for open 4f shells, so it melted Lu in place of Tm, and only the DFT relaxation tells the two apart. There Tm is trivalent, with its 4f electrons held in the core, so their levels are left out of the gap.", "check_against_measurements": "This method missed its check: for six elements, differences between mean shifts were 0.32 V off, where 0.25 was allowed and predicting no change gives 0.44. That supports a large change's direction, and not its size. The other quantities are unchecked. No measured shift was compared for Tm.", "limits": "There is no silicon channel, gate metal or fixed charge, and the layer was put at the interface by hand. The potentials have no explicit long-range electrostatics. PET-MAD's energies favour large dipoles more than r²SCAN's do, so it probably exaggerates differences between layers. The slab's free faces can set its gap. The melt's height is fixed by an assumed volume for each oxide, which the added thickness mostly repeats.", "note": "This is one small glass. Its step scatters from glass to glass by 0.6 to 1.2 V, depending on the layer, so only the mean of many is a prediction. A state's shares are as our DFT code divides it among the atoms, and another division would give other shares.", "caution": "Some of these results are doubtful; see the notes after them.", "zero_of_the_shifts": "The blank only adds HfO₂ to HfO₂, which should shift nothing, yet its vacuum step lies 0.26 ± 0.05 V from that of the stack with no layer, for an unknown cause. So the zero of these shifts is unsure by about that much, and those from the blank were mostly more negative than the measured ones.", "threshold_shift_of_all_cells_V": {"mean": -0.266, "standard_error": 0.083, "cells": 126, "mean_from_the_stack_with_no_layer": -0.01}, "r2SCAN": {"vacuum_step_hafnia_less_silica_eV": -1.218, "slab_gap_eV": 3.987, "highest_filled_state_shares": {"O": 0.95, "Si": 0.0, "Hf": 0.03, "Tm": 0.02}, "lowest_empty_state_shares": {"O": 0.39, "Si": 0.0, "Hf": 0.61, "Tm": 0.0}, "threshold_shift_V": -0.706, "largest_force_left_eV_per_angstrom": 0.114, "dopants": {"Tm": {"effective_coordination_number": 5.07, "oxygen_bond_angstrom": 2.191, "share_of_its_oxygens_on_Si": 0.3, "share_of_its_oxygens_on_Hf": 0.7}}, "Si_O_Si_bridges": 44, "oxygens_on_one_Si": 8, "O_O_bonds": 0}, "structure_from_the_learned_potentials": {"cell_angstrom": [10.5, 10.5, 29.0], "elements": "O O O O O Si O Si O O O O Si O Si O Si O Si O O O O Si O Si Si Si O Si O O O Si O Si Si O Si Si O O Si O O Si O Si O O O O O O O Si Si O O O O Si O O O O O O Si O O Si O O O O Hf O Hf Hf Hf Hf O O O O O O O Hf O O O O O O Hf O Hf Hf O O O O O O Hf O O O O Hf O Hf O O O Hf O Hf O O O O Hf O O O O O Hf Hf Hf O O Hf Hf O O Hf O Hf Hf Hf O O O O O O Tm O Tm O O Tm Tm Tm O Tm Tm O O Tm", "tags": "11101000101010011001111111101001000111111101001000110011101000000100001011211122222121222121112122121111212211212121222222112212221211111211211211111111111111111111", "positions_angstrom": [[3.581, 1.888, 10.185], [2.12, 7.821, 9.903], [5.183, 4.063, 12.123], [7.817, 4.798, 7.998], [7.994, 2.692, 11.069], [1.522, 1.25, 6.247], [5.402, 3.393, 7.741], [4.64, 0.647, 6.378], [4.019, 10.197, 13.36], [2.52, 8.545, 5.427], [4.17, 4.746, 9.787], [1.077, 5.396, 6.728], [4.564, 0.733, 9.512], [9.558, 6.74, 7.959], [8.636, 4.002, 6.841], [9.016, 1.284, 9.136], [1.181, 7.777, 11.239], [3.071, 0.876, 6.133], [10.462, 2.067, 8.6], [1.813, 10.136, 14.581], [10.224, 8.516, 11.009], [7.68, 6.827, 9.731], [1.97, 0.864, 12.028], [8.782, 4.122, 11.312], [8.272, 10.473, 11.305], [8.983, 9.105, 11.934], [2.4, 10.129, 13.061], [1.106, 8.886, 6.144], [7.799, 5.278, 11.909], [4.436, 5.568, 5.746], [0.708, 10.421, 5.684], [0.795, 2.277, 9.987], [4.964, 9.688, 5.744], [10.241, 6.297, 6.539], [1.336, 2.779, 5.641], [5.349, 3.838, 13.721], [4.507, 5.319, 11.3], [6.815, 3.2, 14.037], [1.032, 4.713, 12.298], [7.872, 1.217, 10.333], [0.847, 6.212, 11.611], [9.382, 4.8, 9.942], [2.011, 4.146, 6.274], [6.128, 0.931, 10.225], [1.316, 8.785, 7.771], [4.153, 4.334, 8.225], [2.081, 3.584, 11.684], [5.995, 3.208, 6.216], [0.04, 7.7, 5.761], [4.352, 5.691, 7.366], [10.068, 3.945, 12.261], [7.766, 7.991, 12.024], [7.597, 3.036, 6.111], [9.241, 5.176, 5.872], [3.467, 9.971, 9.547], [2.114, 2.118, 10.967], [7.214, 6.671, 11.279], [9.753, 3.099, 7.582], [5.619, 6.525, 11.237], [5.626, 4.54, 5.352], [3.855, 8.33, 7.666], [4.02, 8.399, 6.036], [4.667, 7.1, 5.3], [5.421, 1.825, 5.612], [1.115, 1.322, 7.792], [4.363, 2.572, 14.183], [2.792, 3.655, 7.627], [5.012, 0.698, 7.962], [2.661, 8.774, 8.688], [3.067, 4.83, 5.232], [3.356, 5.933, 12.205], [8.626, 5.834, 8.927], [3.988, 0.23, 17.851], [5.681, 3.148, 19.874], [2.214, 1.96, 23.767], [0.529, 7.561, 16.423], [3.932, 9.585, 19.561], [5.531, 8.357, 19.671], [7.464, 8.357, 23.34], [2.212, 5.771, 22.245], [0.463, 8.358, 23.343], [0.464, 3.107, 23.342], [7.464, 6.884, 21.952], [7.734, 8.132, 18.225], [0.463, 9.609, 21.758], [6.048, 10.455, 15.176], [0.464, 1.636, 21.952], [5.714, 7.212, 23.766], [0.464, 4.359, 21.76], [2.128, 6.779, 17.424], [9.211, 9.651, 23.713], [3.993, 5.595, 18.034], [0.615, 0.174, 17.976], [1.944, 2.534, 16.548], [9.212, 1.96, 23.766], [3.885, 2.767, 18.238], [3.964, 8.357, 23.343], [7.462, 1.635, 21.952], [5.757, 1.811, 18.387], [5.713, 5.771, 22.244], [5.496, 8.408, 16.732], [3.081, 7.741, 15.849], [2.248, 0.254, 20.091], [5.762, 5.613, 20.1], [2.213, 7.211, 23.768], [9.23, 5.306, 15.868], [5.712, 0.522, 22.242], [9.213, 7.21, 23.768], [5.693, 0.364, 20.094], [9.366, 2.633, 16.271], [3.961, 4.357, 21.761], [0.537, 9.392, 19.537], [7.463, 9.608, 21.756], [9.256, 1.338, 17.786], [3.961, 9.607, 21.759], [2.418, 5.218, 16.069], [2.211, 9.652, 23.716], [2.212, 0.522, 22.243], [0.464, 6.885, 21.953], [9.213, 0.522, 22.241], [5.713, 1.961, 23.767], [5.712, 4.403, 23.718], [10.25, 7.771, 18.929], [8.521, 7.935, 15.768], [7.463, 3.107, 23.343], [3.963, 1.635, 21.953], [7.164, 0.228, 17.993], [3.963, 6.884, 21.956], [7.461, 4.358, 21.759], [2.21, 4.402, 23.719], [7.386, 4.346, 19.621], [9.214, 5.771, 22.243], [7.281, 9.506, 19.646], [5.887, 2.875, 16.708], [0.543, 5.35, 17.849], [2.025, 1.742, 18.398], [3.92, 4.328, 19.653], [9.213, 4.4, 23.716], [9.19, 10.447, 19.917], [7.278, 9.34, 16.379], [5.714, 9.653, 23.715], [0.586, 4.401, 19.653], [9.282, 6.793, 17.276], [3.963, 3.106, 23.344], [2.214, 3.126, 19.903], [7.423, 5.401, 17.845], [9.516, 9.429, 13.385], [2.212, 5.62, 20.111], [9.206, 5.177, 20.104], [9.031, 10.473, 16.29], [10.395, 9.274, 15.235], [4.85, 5.058, 14.679], [5.784, 6.84, 18.184], [7.81, 2.625, 18.616], [1.963, 8.633, 12.429], [7.687, 3.852, 15.996], [3.039, 6.239, 14.278], [3.981, 9.658, 15.812], [1.325, 4.905, 13.874], [0.512, 4.136, 15.865], [5.666, 1.046, 13.523], [0.123, 2.603, 18.742], [2.501, 8.359, 18.834], [3.836, 3.588, 16.233]]}, "structure_after_r2SCAN": {"cell_angstrom": [10.5, 10.5, 29.0], "elements": "O O O O O Si O Si O O O O Si O Si O Si O Si O O O O Si O Si Si Si O Si O O O Si O Si Si O Si Si O O Si O O Si O Si O O O O O O O Si Si O O O O Si O O O O O O Si O O Si O O O O Hf O Hf Hf Hf Hf O O O O O O O Hf O O O O O O Hf O Hf Hf O O O O O O Hf O O O O Hf O Hf O O O Hf O Hf O O O O Hf O O O O O Hf Hf Hf O O Hf Hf O O Hf O Hf Hf Hf O O O O O O Tm O Tm O O Tm Tm Tm O Tm Tm O O Tm", "tags": "11101000101010011001111111101001000111111101001000110011101000000100001011211122222121222121112122121111212211212121222222112212221211111211211211111111111111111111", "positions_angstrom": [[3.578, 1.926, 10.118], [2.144, 7.787, 9.863], [5.216, 4.108, 11.928], [7.817, 4.798, 7.998], [7.989, 2.698, 11.03], [1.522, 1.25, 6.247], [5.402, 3.393, 7.741], [4.64, 0.647, 6.378], [4.108, 10.192, 13.007], [2.52, 8.545, 5.427], [4.146, 4.811, 9.744], [1.077, 5.396, 6.728], [4.548, 0.738, 9.501], [9.558, 6.74, 7.959], [8.636, 4.002, 6.841], [9.021, 1.27, 9.114], [1.168, 7.778, 11.164], [3.071, 0.876, 6.133], [10.462, 2.067, 8.6], [2.012, 10.185, 14.428], [10.228, 8.535, 10.892], [7.71, 6.855, 9.723], [1.948, 0.881, 11.914], [8.776, 4.13, 11.293], [8.25, 10.483, 11.278], [9.042, 9.134, 11.876], [2.481, 10.142, 12.874], [1.106, 8.886, 6.144], [7.815, 5.306, 11.882], [4.436, 5.568, 5.746], [0.708, 10.421, 5.684], [0.777, 2.32, 9.966], [4.964, 9.688, 5.744], [10.241, 6.297, 6.539], [1.336, 2.779, 5.641], [5.4, 3.794, 13.498], [4.527, 5.406, 11.218], [6.873, 3.166, 13.755], [1.026, 4.734, 12.19], [7.878, 1.226, 10.302], [0.8, 6.222, 11.513], [9.382, 4.792, 9.923], [2.011, 4.146, 6.274], [6.107, 0.939, 10.25], [1.316, 8.785, 7.771], [4.153, 4.334, 8.225], [2.094, 3.626, 11.592], [5.995, 3.208, 6.216], [0.04, 7.7, 5.761], [4.352, 5.691, 7.366], [10.074, 3.934, 12.221], [7.829, 8.02, 12.024], [7.597, 3.036, 6.111], [9.241, 5.176, 5.872], [3.449, 9.984, 9.541], [2.116, 2.156, 10.903], [7.246, 6.716, 11.27], [9.753, 3.099, 7.582], [5.647, 6.607, 11.207], [5.626, 4.54, 5.352], [3.855, 8.33, 7.666], [4.02, 8.399, 6.036], [4.667, 7.1, 5.3], [5.421, 1.825, 5.612], [1.115, 1.322, 7.792], [4.429, 2.509, 13.896], [2.792, 3.655, 7.627], [5.012, 0.698, 7.962], [2.661, 8.774, 8.688], [3.067, 4.83, 5.232], [3.345, 6.004, 12.074], [8.626, 5.834, 8.927], [4.06, 0.222, 17.523], [5.707, 3.194, 19.564], [2.235, 2.002, 23.438], [0.607, 7.531, 16.151], [3.959, 9.625, 19.258], [5.549, 8.41, 19.302], [7.485, 8.4, 23.011], [2.233, 5.813, 21.916], [0.484, 8.401, 23.014], [0.485, 3.149, 23.013], [7.485, 6.926, 21.623], [7.781, 8.15, 17.915], [0.484, 9.651, 21.429], [6.151, 10.463, 14.81], [0.485, 1.678, 21.623], [5.736, 7.255, 23.437], [0.485, 4.401, 21.431], [2.15, 6.769, 17.253], [9.232, 9.694, 23.384], [4.047, 5.618, 17.763], [0.653, 0.164, 17.628], [1.957, 2.512, 16.25], [9.233, 2.002, 23.437], [3.904, 2.75, 17.96], [3.985, 8.399, 23.014], [7.483, 1.677, 21.623], [5.786, 1.829, 18.096], [5.734, 5.813, 21.915], [5.613, 8.389, 16.331], [3.144, 7.767, 15.723], [2.274, 0.315, 19.768], [5.805, 5.665, 19.783], [2.234, 7.253, 23.439], [9.246, 5.336, 15.564], [5.733, 0.564, 21.913], [9.234, 7.253, 23.439], [5.718, 0.405, 19.781], [9.378, 2.672, 16.01], [3.982, 4.399, 21.432], [0.571, 9.422, 19.225], [7.484, 9.65, 21.427], [9.268, 1.364, 17.505], [3.982, 9.649, 21.43], [2.466, 5.205, 15.897], [2.232, 9.694, 23.387], [2.234, 0.564, 21.914], [0.485, 6.928, 21.624], [9.234, 0.565, 21.912], [5.734, 2.004, 23.438], [5.734, 4.445, 23.389], [10.296, 7.806, 18.621], [8.65, 7.999, 15.471], [7.484, 3.149, 23.014], [3.984, 1.677, 21.624], [7.172, 0.244, 17.672], [3.984, 6.926, 21.627], [7.482, 4.4, 21.43], [2.231, 4.444, 23.39], [7.404, 4.389, 19.307], [9.234, 5.814, 21.914], [7.309, 9.532, 19.31], [5.9, 2.841, 16.4], [0.523, 5.362, 17.566], [2.036, 1.757, 18.102], [3.951, 4.344, 19.336], [9.234, 4.443, 23.387], [9.215, 10.499, 19.583], [7.365, 9.373, 16.043], [5.735, 9.695, 23.386], [0.593, 4.414, 19.346], [9.313, 6.808, 16.96], [3.984, 3.149, 23.015], [2.232, 3.171, 19.59], [7.439, 5.416, 17.52], [9.678, 9.53, 13.257], [2.216, 5.667, 19.76], [9.221, 5.219, 19.787], [9.07, 10.541, 16.011], [10.565, 9.354, 15.123], [4.903, 5.0, 14.475], [5.825, 6.867, 17.838], [7.822, 2.662, 18.304], [1.952, 8.645, 12.336], [7.696, 3.879, 15.73], [3.083, 6.275, 14.162], [4.092, 9.674, 15.516], [1.362, 4.957, 13.737], [0.526, 4.149, 15.633], [5.8, 1.022, 13.126], [0.145, 2.614, 18.444], [2.514, 8.399, 18.595], [3.853, 3.526, 15.932]]}, "notes_on_the_results": {"known_limit": "Where our DFT code holds a lanthanide's 4f shell in the core, it uses pslibrary's PAW files with an added f projector. That projector was set by agreement with VASP, so a repeat in VASP isn't wholly independent. "}, "run_times": ["melt and quench of 2 cells with the learned potential PET-MAD, 64 runs (164 atoms): 2,026 to 4,630 s each on 4 vCPUs (AMD EPYC, Intel Xeon).", "r²SCAN relaxation in our DFT code, 127 runs (164 atoms): 117 to 1,345 s each on 16 vCPUs (AMD EPYC, Intel Xeon).", "HSE06 single point in our DFT code, 4 runs (164 atoms): 503 to 930 s each on 16 vCPUs (AMD EPYC, Intel Xeon)."]}